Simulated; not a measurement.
{"formula": "BP0.754As0.246", "space_group": "F-43m", "property": "random alloy", "of": {"alloy": "BP1-xAsx", "x": 0.246}, "method": {"name": "r²SCAN on a special quasirandom cell of 130 atoms, at 0 K and without the entropy of mixing; the gap is HSE06's without spin–orbit coupling, self-consistent on one k-point, plus what a dense mesh adds in the end members, and with degenerate band edges averaged", "program": "The DFT code, and icet 4.0 for the arrangement", "known_error": "In our tests on 14 alloys of tetrahedral semiconductors, the gap (with spin–orbit coupling, where that was calculated) was on average 0.2 eV narrower than the measured one (mostly at low temperature); outside the nitrides the bowing was on average 0.1 eV off, and usually too small; and six alloys' interaction parameters lay on average 0.03 eV from those fitted to phase diagrams, usually above."}, "notes": ["The distances are means over each shared site's 4 nearest atoms.", "Our list of phases has no other structure of this formula, so none was compared.", "Coordinates of k are in the reciprocal axes of the conventional cell."], "structure": {"cell": {"a": 4.596}, "sites": [["B", "4a", 0, 0, 0], [{"P": 0.754, "As": 0.246}, "4c", 0.25, 0.25, 0.25]], "relaxed_in": "r²SCAN", "starting_structure": "one between the relaxed BP and BAs, both begun in the structure of BP, which is a measured one from the Crystallography Open Database"}, "values": {"band_gap_eV": 1.91, "band_gap_with_spin_orbit_eV": 1.88, "gap_type": "indirect", "valence_top_at": "Γ", "conduction_bottom_at": "near k = (0.83, 0, 0)", "bowing_at_this_x_eV": 0.11, "end_members_gaps_in_this_structure_eV": {"BP": 1.96, "BAs": 1.84}, "mixing_energy_meV_per_atom": 8.7, "interaction_parameter_eV_per_shared_site": 0.094, "formation_energy_eV_per_atom": -0.382, "density_g_per_cm3": 3.6, "volume_Å3_per_atom": 12.14, "volume_above_vegards_law_percent": -0.1, "mean_nearest_neighbour_distances_Å": {"B–P": 1.97, "B–As": 2.05}}, "ground_state": {"method": "r²SCAN", "program": "dft", "energy_above_hull_meV_per_atom": 16}, "notes_on_the_results": {"notes": ["The gap with spin–orbit coupling is HSE06's, less the 0.03 eV that the coupling takes from r²SCAN's gap in this cell.", "Among measured and predicted phases the hull is of BP (F-43m), B6P (R-3m) and As, and lies 7 meV per atom below the end members in this structure, from which the mixing energy is taken.", "The structure is the supercell's average, in BP's symmetry, and the atoms lie up to 0.10 Å from its sites. A learned potential took the relaxation's first steps, and DFT finished it.", "The formation energy is relative to α-rhombohedral B, black P (measured enthalpies start from red P or else from white P, which lies higher) and black As (not its usual form)."]}, "run_times": {"this_property": ["r²SCAN single point, 6 runs (2 atoms): from 1 s (12×12×12 k-mesh) to 6 s (520 k-points) on 4 vCPUs, summing to 18 s.", "r²SCAN relaxation, 2 runs (2 atoms, 7×7×7 k-mesh): 1 s (3 steps) and 2 s (4 steps) on 4 vCPUs.", "r²SCAN relaxation (130 atoms, 2×2×2 k-mesh, 4 steps): 5.8 min on 16 vCPUs (Intel Xeon).", "r²SCAN single point with band energies, 6 runs (2 atoms): from 1 s (7×7×7 k-mesh, bands at 97 k-points) to 3 s (65 k-points, bands at 3 k-points) on 4 vCPUs, summing to 12 s.", "r²SCAN single point with band energies (130 atoms, 1 k-point, bands at 16 k-points): 2.3 min on 16 vCPUs (AMD EPYC).", "The learned potential PET-MAD, first guess at the structure, which DFT may not use (2 atoms): 10 s on 4 vCPUs (Intel Xeon).", "The learned potential PET-MAD, relaxations of the shaken end members, with the choice of their supercell (130 atoms): 46 s on 4 vCPUs (Intel Xeon).", "HSE06 single point with band energies, 4 runs (2 atoms, bands at 3 k-points): from 4 s (65 k-points) to 7 s (8×8×8 k-mesh) on 16 vCPUs (AMD EPYC), summing to 23 s.", "icet and the learned potential PET-MAD, search for a special quasirandom structure, and its relaxation to start DFT from (130 atoms): 28 s on 4 vCPUs (Intel Xeon).", "r²SCAN+SOC single point with band energies, 2 runs (2 atoms, 65 k-points, bands at 3 k-points): 5 to 11 s each on 4 vCPUs (Intel Xeon).", "r²SCAN+SOC single point with band energies (130 atoms, 1 k-point, bands at 2 k-points): 11 min on 16 vCPUs (AMD EPYC).", "HSE06 single point with unfolded bands (130 atoms, 1 k-point, bands at 3 k-points): 5.5 min on 16 vCPUs (AMD EPYC).", "Together these used 6.8 vCPU-hours.", "Its runs, timed or not, include those on its pure end members."]}}